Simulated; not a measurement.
{"material": "MoTeSe on PtSeTe", "family": "stacked monolayers of transition-metal dichalcogenides", "design": {"first": "PtSeTe", "second": "MoTeSe"}, "what": "The band offsets of one monolayer on another. The barrier for an electron is the second sheet's conduction edge less the first's, and for a hole the first's valence edge less the second's. Where a sheet's two faces are of different elements, the one named last faces the other sheet. A polar sheet's free structure may be given either way up. No sheet's stability was tested. Structures are Cartesian, in Å.", "method": "Each free sheet is relaxed in r²SCAN+rVV10 within its structure type, after a rough relaxation in PBEsol. Its band edges against the vacuum are HSE06's, with r²SCAN's shift by spin–orbit coupling. A slightly strained common cell, relaxed in r²SCAN+rVV10, adds the dipole that joining makes. It stands for a twisted or incommensurate stack, on which the spacing and binding depend. The sheets' mixing of states and screening of each other are left out, as are excitons, and an alloy is one ordered cell. All is in VASP, without spin polarisation.", "check_against_measurements": {"summary": "Five measured barriers for electrons, all between dichalcogenides of Mo, W or Pt, were missed by 0.07 eV on average, and the difference between two that share a sheet by 0.13 eV, against 0.29 for predicting no change. Three are differences of excitons' energies that neglect their binding, so are probably too small (Baranowski 2017, Catanzaro 2023, Zhao 2024), one is converted from a valence offset (Li 2021, with Goryca 2019's gaps), and the only one from tunnelling spectra was missed by 0.26 eV (Zhang 2025). No polar sheet, no sheet of Zr, Hf or Pd, and no gap or binding energy was checked.", "properties": {"barrier for electrons": {"bar": "missed, with only five measured junctions and four independent changes, where it asks for six of each (their error in a change was 0.13 eV, against 0.29 for predicting none)", "least_change_taken_as_resolved": "0.3 eV"}}, "failed": {"barrier for holes": "an error in a change of 1.12 eV, against a bar of 0.35 and 1.07 for predicting no change, mostly through three doubtful measurements among nine"}}, "first": {"name": "PtSeTe", "formula": "PtTeSe", "structure_type": "octahedra, like CdI₂", "edges_against_the_facing_vacuum_eV": {"r2SCAN": {"valence": -4.976, "conduction": -3.849}, "HSE06": {"valence": -5.115, "conduction": -3.682}, "HSE06_with_spin_orbit_shift": {"valence": -4.844, "conduction": -3.713}}, "edges_in_this_cell's_zone": ["Γ", "0.82 Å⁻¹ from Γ"], "gap_eV": 1.131, "least_direct_gap_eV": 1.656, "vacuum_rise_from_far_to_facing_side_eV": -0.883, "before_relaxing": {"symbols": ["Se", "Pt", "Te"], "cell": [[3.6608, 0.0, 0.0], [-1.8304, 3.170346, 0.0], [0.0, 0.0, 17.188142]], "positions": [[-0.0, 2.113564, 7.0], [0.0, 0.0, 8.444454], [1.8304, 1.056782, 10.188142]]}, "relaxed": {"symbols": ["Se", "Pt", "Te"], "cell": [[3.832608, 0.0, 0.0], [-1.916304, 3.319136, 0.0], [0.0, 0.0, 16.727501]], "positions": [[-0.0, 2.212757, 7.0], [-0.0, 0.0, 8.309944], [1.916304, 1.106379, 9.727501]]}}, "second": {"name": "MoTeSe", "formula": "MoTeSe", "structure_type": "trigonal prisms, like MoS₂", "edges_against_the_facing_vacuum_eV": {"r2SCAN": {"valence": -5.721, "conduction": -4.343}, "HSE06": {"valence": -5.924, "conduction": -4.208}, "HSE06_with_spin_orbit_shift": {"valence": -5.808, "conduction": -4.215}}, "edges_in_this_cell's_zone": ["K", "K"], "gap_eV": 1.592, "least_direct_gap_eV": 1.592, "vacuum_rise_from_far_to_facing_side_eV": 0.82, "before_relaxing": {"symbols": ["Se", "Mo", "Te"], "cell": [[3.3536, 0.0, 0.0], [-1.6768, 2.904303, 0.0], [0.0, 0.0, 17.613473]], "positions": [[-0.0, 1.936202, 7.0], [0.0, 0.0, 8.674731], [-0.0, 1.936202, 10.613473]]}, "relaxed": {"symbols": ["Se", "Mo", "Te"], "cell": [[3.423682, 0.0, 0.0], [-1.711841, 2.964995, 0.0], [0.0, 0.0, 17.458476]], "positions": [[-0.0, 1.976664, 7.0], [-0.0, 0.0, 8.606471], [-0.0, 1.976664, 10.458476]]}}, "alignment": "type II, with electrons in MoTeSe and holes in PtSeTe, 0.74 eV apart", "barriers_from_first_into_second_eV": {"electron": -0.389, "hole": 0.849}, "stack": {"principal_strains": [[0.0159, 0.0159], [-0.0151, -0.0151]], "spacing_A": 3.678, "rigid_binding_meV_per_A2": 16.07, "rise_of_second_sheet_by_the_dipole_eV": 0.114, "before_relaxing": {"symbols": ["Se", "Pt", "Te", "Se", "Pt", "Te", "Se", "Pt", "Te", "Se", "Mo", "Te", "Se", "Mo", "Te", "Se", "Mo", "Te", "Se", "Mo", "Te"], "cell": [[6.743628, 0.0, 0.0], [3.371814, 5.840153, 0.0], [0.0, 0.0, 23.614977]], "positions": [[2.247876, 0.0, 7.0], [0.0, 0.0, 8.309944], [4.495753, 3.893436, 9.727501], [5.61969, 1.946718, 7.0], [3.371814, 1.946718, 8.309944], [4.495752, -0.0, 9.727501], [2.247876, 3.893436, 7.0], [6.743628, 3.893436, 8.309944], [1.123938, 1.946718, 9.727501], [3.681815, 2.116717, 13.156501], [1.995907, 3.090077, 14.762972], [3.681815, 2.116717, 16.614977], [7.053629, 2.116717, 13.156501], [5.367721, 3.090077, 14.762972], [7.053629, 2.116717, 16.614977], [5.367722, 5.036794, 13.156501], [0.31, 0.17, 14.762972], [5.367722, 5.036794, 16.614977], [8.739536, 5.036794, 13.156501], [3.681814, 0.17, 14.762972], [8.739536, 5.036794, 16.614977]]}, "relaxed": {"symbols": ["Se", "Pt", "Te", "Se", "Pt", "Te", "Se", "Pt", "Te", "Se", "Mo", "Te", "Se", "Mo", "Te", "Se", "Mo", "Te", "Se", "Mo", "Te"], "cell": [[6.743628, 0.0, 0.0], [3.371814, 5.840153, 0.0], [0.0, 0.0, 23.844784]], "positions": [[2.246966, -0.001571, 7.000506], [-2.3e-05, -0.000442, 8.286566], [4.493127, 3.888294, 9.669819], [5.622443, 1.946609, 7.0], [3.3727, 1.946956, 8.276301], [4.490628, 0.005788, 9.667914], [8.990495, 3.895347, 7.000131], [6.743703, 3.893862, 8.285105], [7.876347, 1.946339, 9.662961], [3.680387, 2.115018, 13.338609], [1.995617, 3.088449, 14.970492], [3.681478, 2.116476, 16.844038], [7.046997, 2.118518, 13.35116], [5.364414, 3.091941, 14.970554], [7.052825, 2.116911, 16.844784], [5.370939, 5.040019, 13.342841], [0.310872, 0.169744, 14.970716], [5.368046, 5.037364, 16.844275], [8.742896, 5.032786, 13.34601], [3.683757, 0.169869, 14.969478], [8.739817, 5.036384, 16.844351]]}}, "run_times": ["r²SCAN+rVV10 relaxation of a free sheet in VASP, on 8×8 k-points (3 atoms): 278 s on 16 vCPUs (AMD EPYC).", "r²SCAN and HSE06 bands of a free sheet in VASP, on 12×12 k-points (3 atoms): 87 s on 16 vCPUs (Intel Xeon).", "r²SCAN bands of a free sheet with spin–orbit coupling in VASP, on 24×24 k-points (3 atoms): 518 s on 16 vCPUs (AMD EPYC).", "r²SCAN+rVV10 relaxation of a free sheet in VASP, on 9×9 k-points (3 atoms): 276 s on 16 vCPUs (Intel Xeon).", "r²SCAN and HSE06 bands of a free sheet in VASP, on 18×18 k-points (3 atoms): 312 s on 16 vCPUs (Intel Xeon).", "r²SCAN bands of a free sheet with spin–orbit coupling in VASP, on 36×36 k-points (3 atoms): 416 s on 16 vCPUs (Intel Xeon).", "r²SCAN+rVV10 search for the stack's spacing in VASP, on 3×3 k-points (21 atoms): 766 s on 16 vCPUs (AMD EPYC).", "r²SCAN+rVV10 relaxation of the stack in VASP, on 3×3 k-points (21 atoms): 490 s on 16 vCPUs (AMD EPYC).", "r²SCAN+rVV10 energy and dipole of the stack in VASP, on 3×3 k-points (21 atoms): 218 s on 16 vCPUs (AMD EPYC).", "r²SCAN+rVV10 energy and dipole of the stack's lower sheet in VASP, on 3×3 k-points (9 atoms): 134 s on 16 vCPUs (AMD EPYC).", "r²SCAN+rVV10 energy and dipole of the stack's upper sheet in VASP, on 3×3 k-points (12 atoms): 221 s on 16 vCPUs (AMD EPYC)."]}